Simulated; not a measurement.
{"formula": "ErAuSn", "space_group": "F-43m", "property": "Seebeck coefficient against doping and temperature", "of": {"carriers": "electrons"}, "method": {"name": "Boltzmann equation at a constant relaxation time, on r²SCAN's bands with spin–orbit coupling", "program": "VASP 6.6.1 and BoltzTraP2 26.3.1", "known_error": "In our tests on six undoped semimetals at 300 K, it had the wrong sign in four, and missed the measured coefficients by 9 to 177 μV/K. In later tests with our DFT code on ScAs and WSi₂, whose bands overlap by over 1 eV, it had the right signs, and missed their small coefficients by up to 7 μV/K. In our tests on 18 doped crystals with gaps under 1 eV in r²SCAN, it missed 76 measured coefficients by 24 μV/K in the median, and nine in ten by under 100."}, "notes": ["The bands are VASP's, with its own PAW files, since our DFT code can't give spin–orbit coupling with the PAW files that we made to hold 4f in the core. So their gap without the coupling can differ from the ground state's.", "BoltzTraP2 interpolated the bands from 189 k-points that symmetry leaves distinct, and misses further points near the edges by about 1 meV.", "Each mass is that of one parabolic band with as many electrons and the same conductivity or Seebeck coefficient. Those are of the electrons alone, and count the undoped crystal's own among them.", "While one sign of carrier conducts, the coefficient depends on how the relaxation time changes with energy, and not on its length. The second set of values has scattering in proportion to the density of states, which in doped crystals missed measurements by more, nearly always falling short, and sometimes had the wrong sign. Among undoped semimetals it had the measured sign in CoSi, NbP, NbAs, TaAs and ScAs, but on r²SCAN's bands not in Fe₂VAl.", "Doping only moves the Fermi level in the static crystal's bands, which is crude at 10²¹ per cm³. Phonon drag and polarons are left out, and whether the crystal can be so doped or so heated isn't calculated.", "The remaining notes are on the crystal's structure and ground state.", "Er is calculated as trivalent, with its 4f electrons held in the core, so their moment and levels are left out. Its PAW file is pslibrary's, regenerated with an added f projector that was set by agreement with VASP.", "In an intermetallic compound, boride, carbide or silicide of a transition metal, the gap in r²SCAN can be too wide as well as too narrow.", "With spin–orbit coupling a gap in r²SCAN is usually too narrow, so it needn't be nearer the real one than the gap without.", "The ground state's values with spin–orbit coupling are our DFT code's without it, plus the changes that VASP finds in r²SCAN, since our DFT code can't add it with our PAW files that hold 4f electrons in the core."], "caution": "Some of these results are doubtful; see the notes after them.", "values": {"net_doping_per_cm3": [1e+18, 1e+19, 1e+20, 1e+21], "seebeck_coefficient_microvolt_per_K": {"300 K": [-38, -49, -96, -34], "600 K": [-40, -48, -99, -67], "900 K": [-42, -47, -88, -94]}, "seebeck_coefficient_with_scattering_by_density_of_states_microvolt_per_K": {"300 K": [38, 32, -38, -20], "600 K": [29, 25, -12, -41], "900 K": [19, 17, -6, -56]}, "conductivity_over_relaxation_time_1e18_per_ohm_m_s": {"300 K": [5.8, 6.0, 9.2, 65], "600 K": [10, 10, 13, 64], "900 K": [16, 16, 18, 63]}, "undoped_seebeck_coefficient_microvolt_per_K": {"300 K": -37, "600 K": -40, "900 K": -42}, "undoped_seebeck_coefficient_with_scattering_by_density_of_states_microvolt_per_K": {"300 K": 39, "600 K": 29, "900 K": 19}, "undoped_conductivity_over_relaxation_time_1e18_per_ohm_m_s": {"300 K": 5.8, "600 K": 10, "900 K": 16}, "undoped_carriers_of_each_sign_per_cm3": {"300 K": 3.9e+19, "600 K": 7.4e+19, "900 K": 1.2e+20}, "fermi_level_above_the_conduction_band_bottom_eV": {"300 K": [0.01, 0.01, 0.05, 0.28], "600 K": [-0.01, -0.01, 0.03, 0.27], "900 K": [-0.02, -0.02, 0.02, 0.26]}, "conductivity_mass_in_electron_masses": {"300 K": [0.4, 0.4, 0.4, 0.43], "600 K": [0.41, 0.41, 0.41, 0.44], "900 K": [0.42, 0.42, 0.42, 0.45]}, "seebeck_mass_in_electron_masses": {"300 K": [1.3, 1.3, 1.3, 1.1], "600 K": [1.2, 1.2, 1.2, 1.2], "900 K": [1.2, 1.2, 1.2, 1.2]}, "highest_power_factor_over_relaxation_time_1e10_W_per_m_K2_s": {"300 K": 12, "600 K": 33, "900 K": 56}, "doping_at_that_power_factor_per_cm3": {"300 K": 3e+20, "600 K": 5e+20, "900 K": 9e+20}, "seebeck_coefficient_at_that_power_factor_microvolt_per_K": {"300 K": -82, "600 K": -96, "900 K": -101}, "with_a_coefficient_of_at_least_100_microvolt_per_K": {"highest_power_factor_over_relaxation_time_1e10_W_per_m_K2_s": {"600 K": 32}, "doping_at_that_power_factor_per_cm3": {"600 K": 5e+20}, "seebeck_coefficient_at_that_power_factor_microvolt_per_K": {"600 K": -101}}, "overlap_of_these_bands_eV": 0.07}, "structure": {"cell": {"a": 6.639}, "sites": [["Er", "4a", 0, 0, 0], ["Au", "4c", 0.25, 0.25, 0.25], ["Sn", "4b", 0.5, 0.5, 0.5]], "relaxed_in": "r²SCAN", "starting_structure": "a measured one from the Crystallography Open Database"}, "ground_state": {"method": "r²SCAN", "program": "our DFT code", "energy_above_hull_meV_per_atom": 0, "magnetic_order_without_4f_moments": "none"}, "notes_on_the_results": {"notes": ["The undoped crystal's own electrons and holes change the coefficient by 10 μV/K or more up to 10²⁰ per cm³ at 300 K, up to 10²⁰ at 600 K and up to 10²⁰ at 900 K, and the second set's often at heavier doping and lower temperature too. Those values hang on the overlap, and on giving electrons and holes the same relaxation time. r²SCAN can close a real gap. In our DFT code and without spin–orbit coupling, HSE06 gives these bands a gap of 0.20 eV.", "The bands have an overlap of 0.07 eV, against a gap of 0.10 eV without spin–orbit coupling. A narrow gap or an overlap can change much with the method, and these results with it. The 4f electrons of Er are held in the core. That leaves out their moments, which would scatter the carriers, and their levels, which may lie in the gap and trap them.", "Within 0.3 eV of their bottom, the conduction bands have minima at X (3 valleys). Valleys with a barrier of under 15 meV between them count as one.", "The undoped values hang on the overlap, and the coefficient above all on the assumption that electrons and holes have the same relaxation time. At 300, 600 and 900 K the two sets disagree even in its sign, so the bands alone don't settle it.", "The highest power factor is sought among the dopings of 10¹⁷ to 10²¹ per cm³ that give the coefficient the carriers' own sign, and leave the Fermi level within 0.5 eV of the overlap. At 300 and 600 K its coefficient is under 100 μV/K in size, so the carriers' own conduction of heat would leave a poor thermoelectric."]}, "run_times": {"this_property": ["VASP, r²SCAN single point, 2 runs (3 atoms): 17 s (4×4×4 k-mesh, light settings) and 56 s (12×12×12 k-mesh) on 4 vCPUs (AMD EPYC).", "VASP, r²SCAN single point with band energies (3 atoms, 7×7×7 k-mesh, bands at 77 k-points): 82 s on 4 vCPUs (AMD EPYC).", "VASP, r²SCAN+SOC single point with band energies, 4 runs (3 atoms, 6×6×6 k-mesh): from 6.4 min (bands at 19 k-points) to 13 min (bands at 98 k-points) on 4 vCPUs (AMD EPYC), summing to 39 min.", "BoltzTraP2, band interpolation and Boltzmann transport (3 atoms, 8 bands, 189 irreducible k-points): 14 s on 4 vCPUs (AMD EPYC).", "BoltzTraP2, band interpolation and search for valleys (3 atoms, 8 bands, 189 irreducible k-points): 14 s on 4 vCPUs (AMD EPYC).", "Together these used 2.8 vCPU-hours."]}}